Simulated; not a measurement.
{"material": "amorphous Ta₂O₅", "defect": "Gd in place of Ta", "method": "These results are calculated by density functional theory, in the hybrid HSE06 unless a key names another functional. The film is modelled by 6 periodic cells, with no surface, which were chosen from 8 for a low energy and a wide gap. First the learned potential PET-MAD-S 1.6 quenched them from the melt at about 70 K/ps, with springs to keep hot anions from pairing. r²SCAN then aged each by keeping whichever of over 100 local disturbances lowered it, and r²SCAN+rVV10 relaxed it to zero stress. Plain r²SCAN then relaxed its atoms once more. Each site is a random Ta atom of a cell. The film only relaxes about the defect, and isn't melted or annealed with it, so an impurity that was there during growth may be bonded otherwise. Our plane-wave PAW DFT code relaxed each charge at fixed volume and spin, first in r²SCAN (500 eV) from distorted starts and from the neighbouring charges' structures, and then in HSE06 (450 eV) from the best of those, at Γ. Spin–orbit coupling and zero-point motion are left out. Charged cells have Kumagai and Oba's correction, and vertical levels that of Gake et al., both in our own code, with the film's dielectric constants from perturbation theory in r²SCAN, at Γ in one to three of its cells.", "known_error": "In our tests, mostly on vacancies, H and main-group guests in oxides and nitrides, a site's thermodynamic level in HSE06 moved by 0.05 eV in VASP at the same structures (root mean square), by 0.2 in a cell four times as large, and by 0.2 with 60% more starts, which moved a mean of six sites by 0.1. Most hardly moved, and a few by 1 eV or more. Those starts moved HSE06's vertical levels by 0.4 eV, and formation energies in both HSE06 and r²SCAN by 0.2, apart from two sites in Si₃N₄. Where we compared them, HSE06's gaps of such cells lay from about 1.5 eV under measured ones (SiO₂ and AlN) to about 1 over (Nb₂O₅), so whether a level near an edge is in a real film's gap isn't settled.", "check_against_measurements": "In HSE06, eleven vertical levels in amorphous oxides were 0.9 eV from measured absorption, photoemission and detrapping energies (root mean square), which misses our bar of 0.6, though an absorption also has the attraction that these leave out. The error in a change was 1.2 eV, against 2.1 for predicting none. HSE06's thermodynamic levels in two silicate glasses failed against redox potentials in melts: under 80% of pairs were in order, and changes were worse than predicting none. A melt compensates each charge and these cells don't, and the errors follow the defect's charge, by about 1 eV for each unit.", "warnings": ["Where a relaxed state has an unpaired hole on the film's anions, its spin was only tried parallel to the 4f shell's."], "definitions": "A level is the Fermi level at which two relaxed charges are equal in energy, whatever barrier lies between them. A vertical level keeps the atoms of its first charge, and has no attraction between electron and hole. Each method's edges are its own highest filled and lowest empty levels of the same cell with nothing added. They can be tail states, and they and the film's own traps can lie on the miscoordinated atoms that a fast quench leaves. U is the level at which a charge gains an electron less that at which it loses one. It is given only at sites where every carrier is on or beside the defect, and the spin on the Gd changes in both steps with no bond between anions made or broken, so its mean needn't be the difference of the mean levels. A carrier counts as spread if under about half of it lies in a sphere of 15 atoms' volume. So small a cell can't hold a shallow, hydrogen-like state. A state with no unpaired electron is spin-restricted. Each method has its own state of each charge, which is the lowest that it found, except that one with a spread carrier has to be 0.7 eV lower to count, and one with a carrier trapped elsewhere 0.5 eV. Charges that weren't tried can be lower, as the film itself can trap further carriers. A bond is any contact within 0.45 Å of the covalent radii's sum that no third atom bridges at over 80°. Formation energies have the Fermi level at the method's own valence edge, and exchange atoms with hcp Gd and bcc Ta. They leave out what the glass itself gained, where undoing the defect shows a gain. If the Gd held all the change, its formal valence would be the charge plus 5. An atom's spin or share is that in its Voronoi cell.", "charges_tried": ["0", "−1", "−2"], "site": "2 of 6", "place_angstrom": [0.95, 6.64, -0.04], "bonds_of_the_Ta_that_was_there_in_r2scan": "O at 1.85, O at 1.86, O at 1.93, O at 2.04, O at 2.10, O at 2.24 Å", "the_host_cells_atoms_by_number_of_bonds_in_r2scan": {"O": {"2": 39, "3": 36}, "Ta": {"5": 3, "6": 19, "7": 7, "8": 1}}, "structure_before_relaxing_made_from_the_r2scan_host": {"lattice_angstrom": [[10.972, 0.326, 0.178], [0.326, 10.692, 0.306], [0.178, 0.302, 11.403]], "positions_angstrom": {"O1": [9.12, 1.11, 5.41], "O2": [6.64, 9.66, 9.04], "O3": [6.94, 6.23, 7.43], "O4": [2.41, 11.3, 6.2], "O5": [-0.69, 6.85, 5.86], "O6": [0.71, 10.57, 8.87], "O7": [4.7, 2.61, 10.35], "O8": [5.0, 7.22, 8.99], "O9": [5.05, 10.96, 4.93], "O10": [4.13, 5.21, 5.41], "O11": [1.78, 2.2, 9.85], "O12": [7.24, 2.14, 0.61], "O13": [6.12, 8.64, 3.87], "O14": [2.3, 6.56, 7.61], "O15": [3.1, 6.68, 10.69], "O16": [1.21, -0.17, 0.06], "O17": [9.2, 5.9, 4.28], "O18": [11.85, 8.94, 10.78], "O19": [10.72, 2.73, 11.84], "O20": [6.11, 3.66, 3.48], "O21": [3.36, 7.73, 4.37], "O22": [10.75, 1.38, 3.61], "O23": [0.74, 7.41, 3.54], "O24": [1.09, 4.45, 0.43], "O25": [10.9, 8.22, 8.24], "O26": [6.83, 5.93, 4.72], "O27": [7.34, 10.65, 6.46], "O28": [9.76, 2.86, 9.66], "O29": [2.49, 4.42, 9.53], "O30": [5.36, 8.13, 11.57], "O31": [5.08, 6.54, 2.51], "O32": [4.83, 9.87, 7.11], "O33": [9.37, 0.71, 1.64], "O34": [8.5, 4.32, 6.14], "O35": [7.92, 8.31, 6.05], "O36": [9.06, 9.84, 4.25], "O37": [0.17, 4.16, 8.31], "O38": [1.68, 2.04, 1.8], "O39": [10.62, 2.53, 6.91], "O40": [9.73, 5.13, 11.0], "O41": [7.64, 4.14, 8.94], "O42": [5.32, 7.67, 6.09], "O43": [-1.21, 10.54, 10.7], "O44": [2.3, 7.06, 1.43], "O45": [9.37, 5.84, 7.84], "O46": [1.03, 5.11, 5.94], "O47": [9.27, 8.24, 10.52], "O48": [0.05, 4.51, 2.79], "O49": [8.17, 2.11, 7.61], "O50": [3.13, 0.96, 8.37], "O51": [4.05, 9.06, 2.14], "O52": [7.53, 6.54, 10.31], "O53": [1.52, 9.93, 2.88], "O54": [2.13, 5.14, 3.78], "O55": [3.35, 3.11, 3.4], "O56": [2.87, 3.1, 7.06], "O57": [10.34, 6.9, 1.13], "O58": [4.72, 1.64, 1.7], "O59": [1.23, 2.74, 4.7], "O60": [5.44, 5.37, 10.97], "O61": [3.26, 9.29, 9.56], "O62": [6.61, 10.23, 1.36], "O63": [3.38, 4.55, 1.39], "O64": [5.05, 10.72, 10.9], "O65": [4.38, 2.5, 5.35], "O66": [4.72, 4.62, 8.47], "O67": [7.19, 1.25, 9.94], "O68": [7.52, 7.62, 1.45], "O69": [7.94, 5.13, 1.75], "O70": [11.21, 10.17, 6.13], "O71": [0.66, 6.06, 9.71], "O72": [6.82, 1.14, 3.43], "O73": [8.72, 3.01, 3.49], "O74": [9.09, 10.19, 8.16], "O75": [5.35, 1.66, 7.69], "Ta76": [2.46, 8.34, 2.86], "Ta77": [4.45, 6.31, 12.17], "Ta78": [7.82, 4.61, 3.48], "Ta79": [5.12, 9.08, 9.89], "Ta80": [0.24, 5.82, 4.24], "Ta81": [0.33, 6.09, 7.58], "Ta82": [2.77, 3.79, 5.21], "Ta83": [5.98, 8.61, 1.94], "Ta84": [8.39, 6.34, 6.15], "Ta85": [1.78, 3.88, 2.24], "Ta86": [0.42, 0.71, 1.55], "Ta87": [5.6, 1.16, 0.05], "Ta88": [11.29, 4.23, 10.46], "Ta89": [8.83, 1.56, -0.27], "Ta90": [9.37, 9.85, 6.15], "Ta91": [8.78, 6.74, 11.74], "Ta92": [8.68, 1.03, 3.46], "Ta93": [0.26, 1.14, 5.36], "Ta94": [10.26, 9.46, 9.58], "Ta95": [5.11, 2.06, 3.51], "Ta96": [3.45, 2.87, 8.94], "Ta97": [7.32, 11.47, 8.37], "Ta98": [3.45, 6.04, 8.92], "Ta99": [6.5, 5.53, 9.11], "Ta100": [6.09, 9.38, 5.7], "Ta101": [3.84, 0.93, 6.44], "Ta102": [4.97, 6.63, 4.59], "Ta103": [2.15, 10.82, 9.91], "Ta104": [9.28, 3.69, 7.79], "Gd105": [0.95, 6.64, -0.04]}}, "gap_in_hse06_ev": 4.84, "gap_in_r2scan_ev": 3.73, "levels": [{"charges": "0/−1", "above_valence_edge_in_hse06_ev": 1.97, "below_conduction_edge_in_hse06_ev": 2.87, "above_valence_edge_in_r2scan_ev": 1.05, "notes_on_hse06": ["Here the spin changes on the atoms beside the Gd, and hardly on the Gd itself."]}, {"charges": "−1/−2", "above_valence_edge_in_hse06_ev": 1.35, "below_conduction_edge_in_hse06_ev": 3.5, "above_valence_edge_in_r2scan_ev": 0.6, "notes_on_hse06": ["Here the spin changes on the atoms beside the Gd, and hardly on the Gd itself."]}, {"charges": "0/−2", "above_valence_edge_in_hse06_ev": 1.66, "below_conduction_edge_in_hse06_ev": 3.18, "above_valence_edge_in_r2scan_ev": 0.82}], "vertical_levels": [{"from_charge": "−1", "to_charge": "−2", "above_valence_edge_in_hse06_ev": 3.21, "below_conduction_edge_in_hse06_ev": 1.63}, {"from_charge": "−2", "to_charge": "−1", "above_valence_edge_in_hse06_ev": 0.06, "below_conduction_edge_in_hse06_ev": 4.78}], "states_in_hse06": [{"charge": "0", "unpaired_electrons": 7, "carriers": "on or beside the defect", "lowest_of_the_charges_tried_at_fermi_levels": "below 1.66 eV", "formation_energy_in_r2scan_ev": 1.91, "bonds_of_the_added_Gd": "O at 2.21, O at 2.23, O at 2.27, O at 2.31, O at 2.32, O at 2.42, O at 2.51, O at 2.93 Å", "new_bonds_between_anions": ["O48–O57 at 1.43 Å"], "atoms_with_most_spin": [{"atom": "Gd105", "spin": 6.97}], "other_minima": [{"uncorrected_energy_over_this_in_hse06_ev": 1.06, "unpaired_electrons": 7, "carriers": "some trapped elsewhere in the film"}, {"uncorrected_energy_over_this_in_hse06_ev": 1.08, "unpaired_electrons": 9, "carriers": "some trapped elsewhere in the film"}], "unpaired_electrons_tried_in_either_method": [7, 9], "starts": {"HSE06": 3, "r²SCAN": 25}, "largest_force_ev_per_angstrom": 0.035, "relaxed_positions_of_atoms_that_moved_over_0.15_angstrom": {"O5": [-0.8, 7.09, 5.76], "O6": [0.59, 10.71, 8.78], "O10": [4.03, 5.2, 5.18], "O14": [2.4, 6.57, 7.34], "O16": [1.23, 0.01, 0.04], "O18": [12.02, 9.35, 10.6], "O23": [0.87, 7.6, 3.66], "O24": [1.19, 4.27, 0.33], "O25": [10.67, 8.26, 8.22], "O38": [1.53, 2.16, 1.9], "O40": [10.01, 5.34, 10.96], "O44": [2.54, 7.06, 1.62], "O46": [0.89, 5.22, 5.9], "O47": [9.83, 8.1, 10.9], "O48": [0.03, 5.26, 2.35], "O51": [4.2, 9.18, 2.18], "O52": [7.62, 6.65, 10.26], "O54": [1.82, 4.98, 3.74], "O57": [10.27, 6.57, 1.79], "O60": [5.62, 5.43, 11.05], "O63": [3.56, 4.48, 1.36], "O71": [1.17, 6.32, 9.36], "Ta76": [2.63, 8.43, 2.89], "Ta80": [0.17, 6.06, 4.25], "Ta85": [1.94, 3.97, 2.08], "Ta88": [11.37, 4.07, 10.41], "Ta90": [9.41, 9.72, 6.25], "Ta98": [3.24, 6.1, 8.92], "Gd105": [0.86, 6.74, 0.05]}}, {"charge": "−1", "unpaired_electrons": 8, "carriers": "on or beside the defect", "formation_energy_in_r2scan_ev": 2.95, "correction_included_in_hse06_ev": -0.05, "bonds_of_the_added_Gd": "O at 2.23, O at 2.29, O at 2.30, O at 2.33, O at 2.33, O at 2.51, O at 2.51, O at 2.65 Å", "atoms_with_most_spin": [{"atom": "Gd105", "spin": 6.97}, {"atom": "O57", "spin": 0.88, "from_the_added_atom_angstrom": 2.3, "bonds": "Ta at 2.10, Gd at 2.30 Å"}], "other_minima": [{"uncorrected_energy_over_this_in_hse06_ev": 0.43, "unpaired_electrons": 8, "carriers": "some trapped elsewhere in the film"}], "unpaired_electrons_tried_in_either_method": [8], "starts": {"HSE06": 3, "r²SCAN": 11}, "largest_force_ev_per_angstrom": 0.045, "relaxed_positions_of_atoms_that_moved_over_0.15_angstrom": {"O5": [-0.74, 6.95, 5.71], "O6": [0.62, 10.73, 8.76], "O14": [2.36, 6.58, 7.27], "O17": [9.23, 5.74, 4.29], "O18": [11.99, 9.31, 10.58], "O24": [1.2, 4.2, 0.34], "O25": [10.59, 8.37, 8.02], "O28": [9.65, 2.96, 9.76], "O29": [2.35, 4.41, 9.46], "O36": [9.12, 9.8, 4.39], "O37": [0.07, 4.28, 8.39], "O40": [10.06, 5.45, 11.02], "O44": [2.47, 7.12, 1.54], "O47": [9.71, 8.11, 10.73], "O48": [0.14, 4.73, 2.57], "O51": [4.1, 9.21, 2.24], "O52": [7.54, 6.69, 10.18], "O57": [9.95, 6.99, 1.68], "O60": [5.55, 5.45, 11.04], "O66": [4.56, 4.72, 8.57], "O71": [1.1, 6.46, 9.26], "Ta88": [11.34, 4.07, 10.46], "Ta90": [9.5, 9.71, 6.32], "Ta92": [8.71, 0.94, 3.6], "Ta98": [3.18, 6.14, 8.87], "Ta99": [6.38, 5.62, 9.07], "Gd105": [0.75, 6.64, 0.03]}}, {"charge": "−2", "unpaired_electrons": 7, "carriers": "on or beside the defect", "lowest_of_the_charges_tried_at_fermi_levels": "above 1.66 eV", "formation_energy_in_r2scan_ev": 3.55, "correction_included_in_hse06_ev": 0.04, "bonds_of_the_added_Gd": "O at 2.19, O at 2.24, O at 2.28, O at 2.33, O at 2.35, O at 2.56, O at 2.61, O at 2.69 Å", "atoms_with_most_spin": [{"atom": "Gd105", "spin": 6.97}], "unpaired_electrons_tried_in_either_method": [7], "starts": {"HSE06": 2, "r²SCAN": 11}, "largest_force_ev_per_angstrom": 0.017, "relaxed_positions_of_atoms_that_moved_over_0.15_angstrom": {"O1": [9.24, 0.92, 5.54], "O5": [-0.77, 7.09, 5.68], "O6": [0.61, 10.76, 8.7], "O14": [2.39, 6.52, 7.26], "O17": [9.23, 5.76, 4.33], "O18": [11.96, 9.31, 10.53], "O24": [1.19, 4.17, 0.38], "O25": [10.74, 8.41, 7.94], "O27": [7.15, 10.75, 6.49], "O28": [9.66, 2.94, 9.74], "O29": [2.34, 4.38, 9.46], "O34": [8.34, 4.35, 6.18], "O36": [9.27, 9.7, 4.38], "O37": [0.04, 4.28, 8.38], "O39": [10.55, 2.67, 6.88], "O40": [10.06, 5.41, 11.0], "O44": [2.47, 7.12, 1.5], "O45": [9.4, 5.96, 7.67], "O46": [0.83, 5.13, 5.91], "O47": [9.65, 8.08, 10.52], "O51": [4.06, 9.22, 2.24], "O52": [7.57, 6.68, 10.24], "O53": [1.39, 9.83, 2.76], "O57": [9.97, 7.07, 1.51], "O60": [5.55, 5.43, 11.07], "O66": [4.57, 4.69, 8.6], "O68": [7.35, 7.58, 1.39], "O69": [8.02, 5.0, 1.78], "O70": [11.49, 10.16, 6.07], "O71": [1.12, 6.43, 9.25], "O72": [6.88, 1.01, 3.5], "O73": [8.72, 2.9, 3.65], "Ta88": [11.32, 4.08, 10.46], "Ta90": [9.79, 9.54, 6.28], "Ta91": [8.78, 6.73, 11.9], "Ta92": [8.75, 0.85, 3.64], "Ta98": [3.21, 6.1, 8.87], "Ta99": [6.45, 5.69, 9.17], "Ta103": [2.03, 10.76, 9.83], "Gd105": [0.74, 6.67, 0.01]}}]}